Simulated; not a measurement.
{"film": "amorphous In–Ga–Zn oxide (In:Ga:Zn = 1:4:1)", "defect": "an oxygen vacancy", "method": "Plane-wave PAW DFT in VASP 6.6.1, with the potentials In_d, Ga_d_GW, Zn, O and H, at 450 eV, in a periodic amorphous cell of about 72 metal atoms, made self-consistent at the one k-point (¼, ¼, ¼). Each run begins with a rough one in PBEsol, which in a charged cell gives a BRMIX warning, as it starts from neutral atoms. Every run is a single point at a structure that r²SCAN relaxed in our DFT code, in a cell that a learned potential had quenched. A defect's structure is a minimum from a search about one site. It needn't be the lowest there, nor its charge the stable one. The cell has one defect for about 100 O, and a uniform background cancels any charge. Its O are matched to the perfect film's by the least movement, which also names any vacant site, and a distance from the defect is from the nearest of that site and its H. The O K edge is the absorption of X-rays by one O's 1s electron, in the dipole approximation, as the mean of three polarisations. The cell is made self-consistent, without spin, with a whole 1s electron or half of one taken from that O and from the cell, in the meta-GGA r²SCAN or LAK. With that density held, the empty levels are found at four special k-points. A line's energy is its level, plus the cost in total energy of the whole hole in the same functional, plus one constant for each method, which puts crystalline ZnO's highest peak at 537.6 eV, the median of seven published spectra, which span 1.1 eV. Lines are Gaussians, 1 eV wide at half height, and there are no vibrations or excitations of a second electron. Everything is for 528 to 548 eV. The edge is where the cross-section first reaches 0.25 Mb, the mean energy is weighted by it, and a peak is a maximum that stands out by 3% of the highest. An initial-state shift is the depth of r²SCAN's 1s level with no hole, less the mean in the perfect cell. For that, the levels of the half of the atoms that lie furthest from the defect are aligned with the perfect cell's. The O is the hydroxyl's, or at a vacancy the one within 4 Å whose level the vacancy changes most, up or down. It's compared with the O at the same site of the perfect film. A film's spectrum would be the mean over all its O. The initial-state shifts aren't corrected for the charged defect's periodic images or background. In, Ga and Zn count as bonded to O within 2.65, 2.35 and 2.5 Å, and to H within 2.45, 2.2 and 2.25, and H to O within 1.3.", "film's_making": "The film is modelled by 8 cubic, periodic and stoichiometric cells of 174 atoms, with no surface and no hydrogen of their own. A learned potential cooled each from a melt, at 10 K/ps from 1,900 to 700 K, at no pressure. r²SCAN relaxed the cells to zero pressure, though a cube keeps a shear stress of about 1 GPa, and aged them: it put a vacancy (neutral, and +2) or a proton at each O, or a hydride beside each metal atom, relaxed, undid that and relaxed again, and kept any form that was over 0.04 eV lower with no O–O or metal–metal bond. A wider search can still find lower ones. A sputtered or ALD film isn't made so, and its structure may differ.", "known_errors": "At three sites in r²SCAN with a whole hole, a 3×3×3 mesh in place of the four k-points changed the cross-section by 1% on average, and moved the edge and peaks by at most 0.1 eV, though a faint peak can come or go. No larger cell was tried, and no second code has repeated a spectrum.", "lab_check": "Six measured peaks of crystalline β-Ga₂O₃, In₂O₃ and Mg(OH)₂ were compared with our nearest ones. On the scale that we had fixed beforehand, from the highest peaks of ZnO and MgO, r²SCAN's with a whole hole were 1.0 eV off on average, or 30% of the peaks' spacing, which misses our bar of 15%. That matched different peaks of MgO, so after seeing the spectra we set the scale here on ZnO alone. On it the miss is 0.5 eV (15%) with a whole hole in either functional, which is no fresh test. Half a hole does as well on the oxides, but gives no separate first peak in the hydroxide. The heights weren't checked, and we found no measured spectrum of a film like these or of a defect.", "series": "O K edges: oxygen vacancies in amorphous In–Ga–Zn oxide (In:Ga:Zn = 1:4:1)", "cell": {"name": "cell 6, site 145", "atoms_with_no_defect": "In12 Ga48 Zn12 O102", "side_Å": 13.08, "film's_density_g/cm³": 5.53}, "charge": "+2", "metals_about_the_vacant_site_in_the_perfect_film": "InGa2", "atoms_within_4_Å_of_the_defect_or_described_below,_by_their_numbers_in_this_cell,_xyz_in_Å": "the vacant site: 0.00 0.00 0.00; In 0: 0.92 1.57 -0.33; O 94: 0.57 0.53 1.77; Ga 21: -0.72 -1.80 -0.98; Ga 32: -0.42 -0.99 2.23; O 75: -1.16 2.04 -0.93; O 117: -0.56 -2.36 0.96; O 144: 1.27 -2.02 -1.09; O 107: -2.53 -1.09 -0.51; O 163: -1.00 -0.74 -2.56; O 95: 2.71 0.39 -0.83; O 114: -2.12 -0.06 2.36; In 1: -2.55 0.67 -1.89; Ga 35: 2.67 -1.15 -1.88; O 160: 1.32 3.06 1.03; O 153: 1.67 2.62 -2.11; In 10: 0.95 2.29 2.97; O 123: 1.91 -0.15 -3.40; In 5: -3.80 -0.22 1.11; O 164: -0.69 -3.53 -1.69", "about_this_form": ["The film doesn't go back once this defect is undone, so its changes include a lasting rearrangement."], "O": "atom 117", "is": "the most changed O within 4 Å", "neighbours_(and_how_many_O_each_metal_has)": "Ga at 1.88 Å (4 O), Ga at 1.96 Å (5 O), Ga at 2.02 Å (5 O)", "from_the_defect_Å": 2.61, "in_the_perfect_film": "Ga at 1.87 Å (4 O), Ga at 1.89 Å (5 O), Ga at 2.14 Å (6 O)", "moved_from_there_Å": 0.03, "initial-state_shift_in_r²SCAN_eV": 0.23, "of_which_the_change_from_the_perfect_film_eV": 0.57, "absorption_in_the_perfect_film": {"cross-section_in_Mb_at_every_0.5_eV_from_528_eV": {"r²SCAN, whole hole": "0.00 0.00 0.00 0.00 0.00 0.01 0.04 0.12 0.29 0.55 0.80 1.02 1.09 0.91 0.76 0.70 0.67 0.65 0.64 0.69 0.69 0.64 0.67 0.71 0.64 0.57 0.55 0.56 0.53 0.47 0.38 0.34 0.34 0.35 0.35 0.37 0.40 0.40 0.40 0.38 0.35", "r²SCAN, half a hole": "0.00 0.00 0.00 0.00 0.00 0.02 0.06 0.13 0.24 0.37 0.57 0.88 1.12 1.07 0.97 0.89 0.82 0.73 0.72 0.79 0.76 0.74 0.83 0.85 0.80 0.77 0.76 0.77 0.71 0.57 0.46 0.43 0.41 0.41 0.43 0.45 0.46 0.46 0.44 0.41 0.39", "LAK, whole hole": "0.00 0.00 0.00 0.00 0.00 0.01 0.06 0.15 0.33 0.58 0.82 1.00 1.01 0.85 0.75 0.73 0.68 0.64 0.62 0.65 0.63 0.60 0.66 0.69 0.60 0.53 0.51 0.53 0.53 0.47 0.39 0.35 0.35 0.34 0.35 0.37 0.39 0.39 0.39 0.37 0.34"}, "peaks_in_eV_(and_Mb)": {"r²SCAN, whole hole": "533.9 (1.09), 537.7 (0.70), 539.4 (0.71), 546.5 (0.40)", "r²SCAN, half a hole": "534.1 (1.13), 537.6 (0.80), 539.3 (0.86), 546.0 (0.46)", "LAK, whole hole": "533.7 (1.03), 539.3 (0.69), 546.6 (0.40)"}, "edge_eV": {"r²SCAN, whole hole": 531.91, "r²SCAN, half a hole": 532.05, "LAK, whole hole": 531.81}, "mean_energy_eV": {"r²SCAN, whole hole": 538.65, "r²SCAN, half a hole": 538.99, "LAK, whole hole": 538.6}}, "absorption_with_the_defect": {"cross-section_in_Mb_at_every_0.5_eV_from_528_eV": {"r²SCAN, whole hole": "0.00 0.00 0.00 0.00 0.00 0.00 0.03 0.08 0.19 0.42 0.70 1.11 1.36 1.06 0.70 0.66 0.81 0.86 0.73 0.64 0.67 0.71 0.70 0.68 0.60 0.50 0.53 0.54 0.48 0.44 0.42 0.37 0.33 0.30 0.29 0.30 0.34 0.34 0.32 0.34 0.35", "r²SCAN, half a hole": "0.00 0.00 0.00 0.00 0.00 0.01 0.05 0.12 0.21 0.29 0.46 0.83 1.17 1.12 0.91 0.91 1.07 1.03 0.83 0.76 0.82 0.84 0.89 0.90 0.74 0.69 0.74 0.70 0.64 0.60 0.53 0.46 0.39 0.36 0.35 0.38 0.39 0.36 0.37 0.38 0.38", "LAK, whole hole": "0.00 0.00 0.00 0.00 0.00 0.01 0.04 0.09 0.22 0.44 0.71 1.13 1.34 1.00 0.67 0.67 0.82 0.84 0.70 0.60 0.64 0.67 0.66 0.66 0.57 0.48 0.50 0.51 0.46 0.43 0.42 0.38 0.33 0.30 0.28 0.29 0.33 0.33 0.31 0.33 0.35"}, "peaks_in_eV_(and_Mb)": {"r²SCAN, whole hole": "533.9 (1.36), 536.3 (0.87), 538.5 (0.71), 541.3 (0.55)", "r²SCAN, half a hole": "534.1 (1.20), 536.2 (1.09), 539.3 (0.92), 541.0 (0.74)", "LAK, whole hole": "533.9 (1.35), 536.3 (0.86), 538.4 (0.67), 541.3 (0.52)"}, "edge_eV": {"r²SCAN, whole hole": 532.14, "r²SCAN, half a hole": 532.26, "LAK, whole hole": 532.07}, "mean_energy_eV": {"r²SCAN, whole hole": 538.45, "r²SCAN, half a hole": 538.82, "LAK, whole hole": 538.4}}, "change_from_the_perfect_film_eV": {"edge": {"r²SCAN, whole hole": 0.23, "r²SCAN, half a hole": 0.21, "LAK, whole hole": 0.26}, "mean energy": {"r²SCAN, whole hole": -0.21, "r²SCAN, half a hole": -0.17, "LAK, whole hole": -0.21}}, "run_times": ["r²SCAN ground state, with core levels and field gradients, in VASP, 2 runs (173 to 174 atoms): 537 to 579 s each on 16 vCPUs (Intel Xeon).", "r²SCAN single point with a core hole, and its absorption at that density, in VASP, 2 runs (173 to 174 atoms): 2,365 to 2,581 s each on 16 vCPUs (AMD EPYC).", "r²SCAN single point with half a core hole, and its absorption at that density, in VASP, 2 runs (173 to 174 atoms): 2,632 to 2,698 s each on 16 vCPUs (AMD EPYC).", "LAK single point with a core hole, and its absorption at that density, in VASP, 2 runs (173 to 174 atoms): 2,214 to 3,640 s each on 16 vCPUs (Intel Xeon).", "LAK ground state, with core levels and field gradients, in VASP, 2 runs (173 to 174 atoms): 706 to 875 s each on 16 vCPUs (Intel Xeon)."]}